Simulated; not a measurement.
{"formula": "SrAg2GaSn", "space_group": "I4mm", "property": "Mössbauer parameters", "of": {"nucleus": "119Sn"}, "method": {"name": "r²SCAN", "program": "dft", "known_error": "In our tests its isomer shifts missed 27 measured ones by 0.12 mm/s on average, and its splittings were typically a quarter off, and too large for tin(II)."}, "notes": ["The parameters are for atoms at rest. Velocities are for the γ ray of 23.87 keV. The splitting has the sign of eQVzz, for the excited level's tabulated quadrupole moment Q of −132 mb (Stone, IAEA, INDC(NDS)-0833, 2021).", "The isomer shift is against CaSnO₃ or SnO₂, from the density at the nucleus by a straight line that is fitted to the measured shifts of 27 sites. How well it ranks similar crystals hasn't been tested.", "Spin–orbit coupling is left out, which can move the gradients at and beside Sn. In our tests it moved some heavy elements' by next to nothing, and Bi's in Bi₂Se₃ by over half."], "values": {"sites": {"Sn": {"isomer_shift_mm_per_s": 1.95, "quadrupole_splitting_mm_per_s": -0.66, "Vzz_1e21_V_per_m2": 7.96, "asymmetry": 0, "Vzz_axis": "along c (towards a neighbouring Ga)"}}}, "structure": {"cell": {"a": 4.664, "c": 10.873}, "sites": [["Sr", "2a", 0, 0, 0], ["Ag", "4b", 0, 0.5, 0.2417], ["Ga", "2a", 0, 0, 0.6274], ["Sn", "2a", 0, 0, 0.3814]], "relaxed_in": "r²SCAN", "starting_structure": "a calculated one from the Open Quantum Materials Database"}, "ground_state": {"method": "r²SCAN", "program": "dft", "energy_above_hull_meV_per_atom": 30, "magnetic_order": "none"}, "notes_on_the_results": {"notes": ["By Löwdin's projections, Sn's valence shell holds 1.39 s and 3.11 p electrons, of which the p orbital along the axis of Vzz holds 0.91 electrons, and the two across it 1.10 each on average. These counts move charge from anions to cations, so they compare only between sites with like neighbours, and to about 0.03 electron. In our tests an imbalance of under 0.2 electron followed the gradient poorly. In a few test crystals an s electron was worth about +3.6 mm/s of shift, and a p electron −0.4."]}, "run_times": {"this_property": ["r²SCAN single point with electric field gradients (5 atoms, 3,888 k-points): 20 s on 16 vCPUs (AMD EPYC).", "r²SCAN single point with electric field gradients (5 atoms, 1,600 k-points): 22 s on 4 vCPUs (AMD EPYC).", "r²SCAN single point (5 atoms, 864 k-points): 25 s on 4 vCPUs (AMD EPYC).", "Together these used 8.5 vCPU-minutes."]}}